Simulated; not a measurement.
{"formula": "Sr2SnO4", "space_group": "I4/mmm", "property": "point defect", "of": {"defect": "interstitial H"}, "method": {"name": "HSE06 supercell at one k-point, with the atoms held where r²SCAN left them after a search in PBEsol, and corrected for its size", "program": "VASP 6.6.1, with our DFT code for the band gap and the permittivities, and pydefect 0.10.1 for the correction", "known_error": "Hydrogen's levels were 0.09 eV from measured ones on average in eight semiconductors, though in wide gaps it came out deep where a shallow state is also seen."}, "notes": ["Charges from +1 to −1 were calculated, in a supercell of 63 atoms whose images lie 10.7 Å apart. There, at one mean-value k-point, away from Γ, VASP relaxed twelve defect structures with PBEsol, and then, with r²SCAN, the best at each charge that the defect held. A relaxation stops, often at its first step in the second functional, once it is predicted to gain under 4 meV more in the first or 8 meV in the second, and that gain is counted. One that runs out of steps may have up to 50 meV left. The size correction (after Kumagai and Oba) uses a static permittivity of 12 to 28 by axis.", "VASP then ran HSE06 on four of the defect's structures and on the perfect cell, with the atoms held. Those are the states that were stable in r²SCAN or might become so, and the hybrid hasn't tested any other charge. The valence-band top is the perfect cell's highest level, moved by r²SCAN's step from its k-point to the true top, and the gap of 4.5 eV is HSE06's by our DFT code. These values leave out spin–orbit coupling, which hardly changes the ground state's gap.", "Only its likeliest places were calculated, so a lower one may have been missed. Only the nearest neighbours are listed, so longer bonds may be left out.", "The remaining notes are on the crystal's structure and ground state.", "The gap in r²SCAN is typically 20 to 30% too narrow, by our tests."], "caution": "Some of these results are doubtful; see the notes after them.", "values": {"host_band_gap_eV": 4.51, "stable_charges": [1, -1], "transition_levels": [{"charges": "+1/-1", "above_valence_band_eV": 3.46, "below_conduction_band_eV": 1.05}]}, "structure": {"cell": {"a": 4.057, "c": 12.622}, "sites": [["Sr", "4e", 0, 0, 0.3537], ["Sn", "2a", 0, 0, 0], ["O", "4c", 0, 0.5, 0], ["O", "4e", 0, 0, 0.1633]], "relaxed_in": "r²SCAN", "starting_structure": "a calculated one from the Materials Project"}, "ground_state": {"method": "r²SCAN", "program": "our DFT code", "energy_above_hull_meV_per_atom": 6, "magnetic_order": "none"}, "notes_on_the_results": {"notes": ["As the Fermi level rises through the gap, the defect's charge goes from +1 to −1. (+1/−1) lies 3.46 eV above the valence-band top and 1.05 eV below the conduction-band bottom. It takes more than one electron at once (negative U), and there the charge 0 lies 1.04 eV higher by a hydrogen-like estimate.", "Counting from the valence-band top, the study from r²SCAN's energies, in the same gap, has (+1/−1) at 3.40 eV.", "At a charge of +1, it has 1 O at 0.96 Å. At a charge of −1, it has 4 Sr at 2.37 Å and 4 O at 2.70 Å.", "At a charge of −1 at least one starting structure didn't settle, or rearranged the whole cell, and is left out.", "HSE06 often makes so wide a gap too narrow, by a few tenths of an eV or, in the widest, by over 2 eV, so levels may lie further from one edge or both than is given, and one just inside the true gap may be missed.", "The remaining notes are on the crystal's structure and ground state.", "The crystal lies 6 meV per atom above another structure of this formula, one from the Materials Project in space group P4_2/ncm."]}, "run_times": {"this_property": ["Our DFT code, r²SCAN single point (7 atoms, 100 k-points): 3 s on 4 vCPUs (AMD EPYC).", "Our DFT code, HSE06 single point with band energies (7 atoms, 75 k-points, bands at 2 k-points): 16 s on 16 vCPUs (AMD EPYC).", "Our DFT code, r²SCAN single point with band energies (7 atoms, 243 k-points, bands at 4 k-points): 4 s on 4 vCPUs (AMD EPYC).", "Our DFT code, r²SCAN DFPT Γ-point phonons, permittivity and Born charges with their ground state (7 atoms, 100 k-points, further k-points of its own for the field's response): 16 s on 4 vCPUs (AMD EPYC).", "pydefect, finite-size charge corrections, 17 runs: 2 to 3 s each on 4 vCPUs (AMD EPYC), summing to 41 s.", "Its runs, timed or not, include those on the perfect crystal, and the semilocal search for the defect's structures."]}}